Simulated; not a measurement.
{"formula": "RaCa2As2", "space_group": "P-3m1", "property": "spin–orbit splittings at the band edges", "method": {"name": "r²SCAN with spin–orbit coupling", "program": "dft", "known_error": "In our tests on 11 semiconductors with no atom heavier than tellurium, r²SCAN's split-off energies were typically 5% under the measured ones (in Carrier and Wei, arXiv:cond-mat/0403409), while its gaps are usually too narrow, and its spin splittings have had only one test against measurement (Sakano et al., arXiv:1205.3005)."}, "notes": ["The bands, and so the gap, were made self-consistent with spin–orbit coupling, with no atom moved.", "The crystal has an inversion, which with time reversal keeps every level twofold, so no band's spins are split.", "The remaining notes are on the crystal's structure and ground state.", "Nearly all the compounds of Ra from which the hull is built are copies of like elements' compounds, so a missing competing phase is likelier than usual.", "The gap in r²SCAN+rVV10 is typically 20 to 30% too narrow, by our tests."], "values": {"r²SCAN_gap_without_the_coupling_eV": 1.81, "r²SCAN_gap_with_the_coupling_eV": 1.73, "valence_top_at": "L", "conduction_bottom_at": "M", "valence_spin_splitting_meV": 0, "valence_spin_splitting_coefficient_α_eV_Å": 0, "conduction_spin_splitting_meV": 0, "conduction_spin_splitting_coefficient_α_eV_Å": 0}, "structure": {"cell": {"a": 4.89, "c": 8.159}, "sites": [["Ra", "1a", 0, 0, 0], ["Ca", "2d", "1/3", "2/3", 0.366], ["As", "2d", "1/3", "2/3", 0.7368]], "relaxed_in": "r²SCAN+rVV10", "starting_structure": "a guess, made by putting other elements into another crystal's structure, with its cell estimated from like compounds, by learned potentials and a fit to DFT's volumes"}, "ground_state": {"method": "r²SCAN+rVV10", "program": "dft", "energy_above_hull_meV_per_atom": 0, "magnetic_order": "none"}, "notes_on_the_results": {"notes": ["Without the coupling, neither edge is a threefold level that lies clear of the other bands, so no split-off energy is given."]}, "run_times": {"this_property": ["r²SCAN single point, 2 runs (5 atoms): 6 s (75 k-points) and 14 s (288 k-points) on 4 vCPUs (Intel Xeon).", "r²SCAN single point with band energies, 4 runs (5 atoms, 75 k-points): from 8 s (bands at 12 k-points) to 15 s (bands at 68 k-points) on 4 vCPUs (Intel Xeon), summing to 46 s.", "r²SCAN+SOC single point with band energies (5 atoms, 75 k-points, with a search for the band edges over many further k-points): 73 s on 16 vCPUs (Intel Xeon).", "Together these used 24 vCPU-minutes."]}}